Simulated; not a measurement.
{"formula": "KTlCaCl4", "space_group": "I4mm", "property": "refractive index and optical absorption", "method": {"name": "r²SCAN+rVV10 by independent particles, moved to HSE06's gap, without excitons, local fields, phonons or spin–orbit coupling", "program": "dft", "known_error": "In our tests on 54 crystals with direct gaps over 1.2 eV, it missed the refractive index measured below the gap by 3% on average, while Abbe numbers were about a quarter too high, and absorption near the edge was often only half the measured."}, "notes": ["The onsets share the error of HSE06's gap. In our tests on ten halides of Tl or Pb, HSE06 without spin–orbit coupling missed the measured gap by 0.3 eV on average, either way.", "In our tests on five halides of Tl or Pb, HSE06's gap with the coupling was 0.4 to 1.0 eV narrower than the measured one.", "Coordinates of k are in the reciprocal axes of the conventional cell.", "The remaining notes are on the crystal's structure and ground state.", "Without spin–orbit coupling, the gap in r²SCAN+rVV10 of a halide of Tl or Pb is typically about 10% too narrow.", "With spin–orbit coupling a gap in r²SCAN+rVV10 is usually too narrow, so it needn't be nearer the real one than the gap without."], "caution": "Some of these results are doubtful; see the notes after them.", "values": {"refractive_index_at_long_wavelengths": 1.72, "electronic_permittivity": 2.96, "refractive_index_at_589_nm": 1.75, "refractive_index_at_589_nm_by_polarisation": {"across c": 1.74, "along c": 1.78}, "birefringence_at_long_wavelengths": 0.04, "birefringence_at_589_nm": 0.042, "abbe_number": 31, "onset_of_direct_absorption_at_1_per_μm_eV": 5.44, "onset_above_band_gap_eV": 0.01, "onset_of_direct_absorption_at_10_per_μm_eV": 5.69, "direct_absorption_at_589_nm_per_μm": 0, "efficiency_of_an_ideal_solar_cell_0.5_μm_thick_by_direct_absorption_percent": 0.0}, "structure": {"cell": {"a": 5.257, "c": 15.785}, "sites": [["K", "2a", 0, 0, 0], ["Tl", "2a", 0, 0, 0.2817], ["Ca", "2a", 0, 0, 0.6392], ["Cl", "2a", 0, 0, 0.4664], ["Cl", "2a", 0, 0, 0.8084], ["Cl", "4b", 0, 0.5, 0.1316]], "relaxed_in": "r²SCAN+rVV10", "starting_structure": "a calculated one from the Alexandria database"}, "ground_state": {"method": "r²SCAN+rVV10", "program": "dft", "energy_above_hull_meV_per_atom": 65, "magnetic_order": "none"}, "notes_on_the_results": {"notes": ["Every transition is moved up by 0.65 eV, which makes the least direct gap 5.44 eV, as in HSE06. That is also its band gap, to within 0.02 eV.", "The transition across r²SCAN+rVV10's least direct gap, at a point near k = (0.51, 0, 0), is allowed: its Kane energy 2|p|²/m is 1.40 eV, as a mean over polarisations (2.0 across c and 0.19 along c).", "The polarisations' onsets lie close together: their spread, from where one reaches 1 per μm to where all do, is 0.06 eV.", "Up to 12 eV, the mean ε₂, smoothed by 0.1 eV, has peaks of 3.6 at 6.9 eV, 3.7 at 7.4 eV, 3.3 at 9.9 eV and 3.0 at 10.5 eV.", "Spin–orbit coupling, which is left out, narrows the least direct gap by 0.39 eV, and may move the onsets by as much."]}, "run_times": {"this_property": ["HSE06 single point with band energies (7 atoms, 32 k-points, bands at 4 k-points): 13 s on 16 vCPUs (Intel Xeon).", "r²SCAN+rVV10 single point with independent-particle optics (7 atoms, 72 k-points, 74 bands, k·p interpolation between the k-points): 35 s on 4 vCPUs (Intel Xeon).", "r²SCAN+rVV10 single point with independent-particle optics (7 atoms, 72 k-points, 1 k-point for the optics, 27 empty bands): 28 s on 4 vCPUs (Intel Xeon).", "Together these used 7.7 vCPU-minutes."]}}